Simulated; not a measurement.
{"formula": "Ac5U2S12", "space_group": "C2/m", "property": "band gap", "method": {"name": "HSE06, without phonons or spin–orbit coupling", "program": "dft", "known_error": "We have no test on such magnets, and in our tests on four magnetic dioxides of actinides HSE06 missed the measured gap by 0.3 eV on average."}, "notes": ["Whether the gap is direct is judged in the zone of the magnetic cell, which is twice as large as the crystal's primitive cell and folds its bands.", "HSE06 with spin–orbit coupling isn't set up here for magnets.", "Spin–orbit coupling, which is left out, splits a partly filled f shell, and may change this gap markedly.", "The remaining notes are on the crystal's structure and ground state.", "A partly filled 5f shell has several states in r²SCAN, and a calculation can end in one that is up to 0.1 eV per atom above the lowest, with another gap and another ranking of the magnetic orders.", "The ground state's moments on uranium are the spins alone, without the orbital moments that spin–orbit coupling brings. The real moments on uranium, and their order, may be quite different, or they may vanish.", "r²SCAN puts the filled 5f levels of uranium too high and the empty ones too low, which can close a gap.", "r²SCAN+rVV10 can give a metal moments that are too large, or that the real one lacks, and can choose the wrong order."], "caution": "The crystal's structure or ground state is in some doubt; see the notes after the results.", "values": {"band_gap_eV": 0.33, "gap_type": "indirect, but nearly direct", "least_direct_gap_eV": 0.34, "band_gap_with_spin_orbit_eV": null}, "structure": {"cell": {"a": 16.184, "b": 7.759, "c": 9.393, "beta": 107.42}, "sites": [["Ac", "2a", 0, 0, 0], ["Ac", "4i", 0.2979, 0, 0.1384], ["Ac", "4i", 0.3092, 0, 0.6714], ["U", "4h", 0, 0.2493, 0.5], ["S", "4i", 0.0001, 0, 0.3125], ["S", "4i", 0.498, 0, 0.3007], ["S", "8j", 0.15, 0.2512, 0.07], ["S", "8j", 0.1683, 0.2665, 0.5843]], "relaxed_in": "r²SCAN+rVV10", "starting_structure": "a calculated one from the Alexandria database"}, "ground_state": {"method": "r²SCAN+rVV10", "program": "dft", "energy_above_hull_meV_per_atom": 80, "band_gap_eV": 0.0, "band_gap_with_spin_orbit_eV": 0.0, "magnetic_order": "antiferromagnetic", "kind_of_order_is_decided_in_this_method": false}, "notes_on_the_results": {"notes": ["The remaining notes are on the crystal's structure and ground state.", "The magnetic order is undecided, since the lowest states are too close to rank with confidence.", "The ground state's bands, in r²SCAN+rVV10, touch or overlap only slightly, and that functional can close a real gap.", "Spin–orbit coupling takes the ground state's density of states at the Fermi level from 0.08 to 0.10 per eV per atom."]}, "run_times": {"this_property": ["HSE06 single point with band energies, 3 runs (38 atoms, 4 k-points, spin-polarised): from 15 min (bands at 1 k-point) to 45 min (bands at 5 k-points) on 32 vCPUs (Intel Xeon), summing to 88 min.", "PBEsol+U single point, 2 runs (38 atoms, 4 k-points, spin-polarised): 2.2 to 3.4 min each on 4 vCPUs (Intel Xeon).", "PBEsol+U search for the lowest filling of the orbitals (38 atoms, 4 k-points, spin-polarised, light settings): 3.3 min on 4 vCPUs (Intel Xeon).", "Together these used 47 vCPU-hours."]}}